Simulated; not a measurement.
{"formula": "Ba3ScRhO6", "space_group": "R-3c", "property": "band gap under pressure", "method": {"name": "r²SCAN, from cells of slightly less and more volume with the shape and atoms relaxed, at 0 K", "program": "dft", "known_error": "In our tests of r²SCAN on nine mostly stiff crystals without moments, the gap's dE/d ln V was on average 1.0 eV from the measured one and its dE/dP 7 meV per GPa, though a soft crystal's error per GPa can be many times that."}, "notes": ["The remaining notes are on the crystal's structure and ground state.", "In our tests on compounds of Rh, Ir, Pd, Pt or Au with oxygen or a halogen, the gap in r²SCAN was typically 30 to 50% narrower than HSE06's, which may itself be too wide."], "structure": {"cell": {"a": 10.203, "c": 11.256}, "sites": [["Ba", "18e", 0.3681, 0, 0.25], ["Sc", "6a", 0, 0, 0.25], ["Rh", "6b", 0, 0, 0], ["O", "36f", 0.0186, 0.1636, 0.3798]], "relaxed_in": "r²SCAN", "starting_structure": "a guess, made by putting other elements into another crystal's structure, and relaxing or resizing it with learned potentials"}, "values": {"gap_slope_with_pressure_meV_per_GPa": 15.7, "gap_slope_with_log_volume_eV": -1.8, "least_direct_gap_slope_with_log_volume_eV": -1.99, "hydrostatic_bulk_modulus_GPa": 115}, "ground_state": {"method": "r²SCAN", "program": "dft", "energy_above_hull_meV_per_atom": 0, "band_gap_eV": 2.65, "magnetic_order": "none"}, "notes_on_the_results": {"notes": ["With 2% less and more volume (steps of 0.02 in ln V), and the shape and atoms relaxed, the pressure changes by +2.40 and −2.19 GPa, which is a bulk modulus of 115 GPa. Each 1% of volume changes a by 0.35% and c by 0.29%.", "The r²SCAN gap changes by +36 meV when squeezed and by −36 meV when stretched, so dE/d ln V is −1.80 eV and dE/dP is 15.7 meV per GPa.", "The least direct gap changes by +40 meV when squeezed and by −40 meV when stretched, so its dE/d ln V is −1.99 eV and its dE/dP is 17.3 meV per GPa."]}, "run_times": {"this_property": ["r²SCAN relaxation in a fixed cell, 5 runs (22 atoms, 128 k-points): from 13 s (1 step) to 19 s (4 steps) on 16 vCPUs (AMD EPYC), summing to 84 s.", "r²SCAN single point with band energies, 3 runs (22 atoms, 32 k-points, bands at 27 k-points): 7 to 9 s each on 16 vCPUs (AMD EPYC), summing to 25 s.", "Together these used 29 vCPU-minutes."]}}